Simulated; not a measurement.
{"material": "amorphous Zn₆₆Al₃₄ oxide", "family": "amorphous oxide semiconductors", "design": {"base": "Zn", "second": "Al", "second_percent": 34, "third": null, "third_percent": 0, "fourth": null, "fourth_percent": 0}, "nominal_atomic_percent": {"Al": 15.67, "O": 53.92, "Zn": 30.41}, "method": "The learned potential PET-MAD-S 1.6 cooled 6 melts of about 102 atoms (starting temperature 3100 to 3600 K) at 68 to 78 K/ps, with its pressure corrected to DFT's, to 45% of their starting temperature, and then to 300 K in a few ps. r²SCAN+rVV10 then relaxed each glass's atoms and volume at 0 K. Springs kept the hot anions from pairing. So fast a quench leaves more disorder than a real glass has, and the composition may really crystallise or unmix. VASP then calculated the cells in r²SCAN+rVV10 at one k-point, without spin. A cell counts as relaxed if no force is over 0.15 eV/Å. A learned potential proposes how the ions follow a strain or a field, and directions in which it slides are pinned. That can leave one cell's modulus a fifth too high. The moduli are Voigt's averages, an upper bound. Neighbours are counted within 1.32 times the cation's usual distance to its three nearest anions, and their means are over the cations. The mean bond length averages each kind of bond's median. The formation energy is from the elements' crystals and molecules, whose runs had their own cutoff and k-meshes, with no correction. The electrons' responses are plain r²SCAN's. The spectrum is of independent electrons on a finer mesh, with the empty bands raised by HSE06's shift. Tauc's line is fitted where α is 30,000 to 200,000 per cm, and no gap is given where it ends well below the cells' lowest transitions. The index is at 633 nm, from ε∞ in a finite field, with that spectrum's dispersion.", "check_against_measurements": {"summary": "Against measurements on dense films and bulk glasses of oxides and oxynitrides, this method's mean error, and its root-mean-square error in a change, were: density 1% low and 5% (45 cases); Young's modulus 18% low and 21% (29 cases); index 1% high and 3% (34 cases); dielectric constant κ 3% low and 37% (76 cases); Tauc gap 13% low and 23% (31 cases, and 1 with no value). Over amorphous materials of all sorts, they were 1% high and 2% for 50 bond lengths, and 1% high and 13% for 53 coordination numbers. No formation energy or thermal conductivity was compared.", "properties": {"density": {"bar": "met", "least_change_taken_as_resolved": "12%"}, "Young's modulus": {"bar": "missed, with an error in a change of 21% (23% among films), against a bar of 11% and 64% for predicting no change", "least_change_taken_as_resolved": "26%"}, "refractive index": {"bar": "missed, with an error in a change of 4.1% among films, against a bar of 3.5% and 19% for predicting no change", "least_change_taken_as_resolved": "7%"}, "dielectric constant κ": {"bar": "missed, with an error in a change of 37% (45% among films), against a bar of 15% and 90% for predicting no change", "least_change_taken_as_resolved": "57%"}, "mean bond length": {"bar": "missed, with an error in a change of 2.7% among films, against a bar of 2% and 22% for predicting no change", "least_change_taken_as_resolved": "4%"}, "mean coordination number": {"bar": "missed, with an error in a change of 13% (15% among films), against a bar of 10% and 69% for predicting no change", "least_change_taken_as_resolved": "17%"}}}, "density_g_per_cm3": {"mean": 4.528, "standard_error": 0.059, "cells": 6}, "youngs_modulus_gpa": {"mean": 101.415, "standard_error": 5.622, "cells": 6}, "refractive_index": {"mean": 1.85, "standard_error": 0.009, "cells": 4}, "static_dielectric_constant": {"mean": 10.855, "standard_error": 0.421, "cells": 4}, "mean_coordination": {"mean": 4.135, "standard_error": 0.053, "cells": 6}, "mean_bond_length_angstrom": {"mean": 1.907, "standard_error": 0.005, "cells": 6}, "formation_energy_ev_per_atom": {"mean": -2.191, "standard_error": 0.008, "cells": 6}, "reuss_lower_bound_on_youngs_modulus_gpa": 93.441, "neighbours": {"Al": {"O": {"number": 4.198, "median_distance_angstrom": 1.771}}, "O": {"Al": {"number": 1.221, "median_distance_angstrom": 1.771}, "Zn": {"number": 2.312, "median_distance_angstrom": 1.979}}, "Zn": {"O": {"number": 4.102, "median_distance_angstrom": 1.979}}}, "notes_on_the_results": {"remarks": ["HSE06's highest filled and lowest empty levels at Γ, which may be a defect's, lie 3.10, 3.31, 3.23, 3.08 eV apart in the cells. It puts the six levels on each side of the gap 1.30 eV further apart, on average, than r²SCAN does.", "No Tauc gap is given, since the fitted line ends below the cells' lowest transitions.", "The cells' own indices are 1.849, 1.826, 1.869, 1.855, and those cells' mean density is 4.541 g/cm³."]}, "run_times": ["melt and quench on the learned potential PET-MAD-S 1.6 (with VASP's single points, to correct its pressure), 6 runs (102 atoms): 3,200 to 4,021 s each on 16 vCPUs (AMD EPYC).", "r²SCAN+rVV10 relaxation in VASP, 6 runs (102 atoms): 488 to 2,297 s each on 16 vCPUs (AMD EPYC, Intel Xeon).", "r²SCAN response to a field in VASP, 4 runs (102 atoms): 940 to 2,223 s each on 16 vCPUs (AMD EPYC, Intel Xeon).", "r²SCAN+rVV10 force constants in VASP, 4 runs (102 atoms): 1,220 to 1,595 s each on 16 vCPUs (AMD EPYC, Intel Xeon).", "r²SCAN+rVV10 elastic constants in VASP, 6 runs (102 atoms): 1,533 to 2,705 s each on 16 vCPUs (AMD EPYC).", "HSE06 levels in VASP, 4 runs (102 atoms): 172 to 358 s each on 16 vCPUs (AMD EPYC, Intel Xeon).", "r²SCAN optical spectrum in VASP, 4 runs (102 atoms): 875 to 1,266 s each on 16 vCPUs (AMD EPYC, Intel Xeon)."]}